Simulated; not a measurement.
{"material": "AlN with Mg on 8.33% of the cation sites and Ta on 4.17% of the cation sites, stress-free", "series": ["AlN with 4 Mg on cation sites and 2 X on cation sites, in a cell of 48 formula units, stress-free: the element X changes", "AlN with 2n Mg on cation sites and n Ta on cation sites, in a cell of 48 formula units, stress-free: the number n changes", "AlN with 4 X on cation sites and 2 Ta on cation sites, in a cell of 48 formula units, stress-free: the element X changes"], "method": "Plane-wave PAW DFT in our DFT code, with static nuclei, in a neutral periodic cell of 48 formula units, Al42Mg4Ta2N48. Structures were searched with the learned potential PET-MAD, which also proposed the steps, and relaxed on r²SCAN+rVV10's forces at the k-point (¼, ¼, ¼). Values in r²SCAN, PBEsol and LDA are each relaxed again in that functional, on its own lattice, and HSE06's are single points on the r²SCAN+rVV10 structures. Energies, gaps and charges are taken on four k-points that include Γ, after a search for lower electronic states, which also tries spin in the main method, and in the others if the gap is narrow. A gap is between the last filled and the first empty level there, a defect's included. The smooth cutoff is centred at 570 eV, or 510 eV in HSE06. The cell's size and c/a are free, and it keeps its hexagonal shape. The cations are in one fixed quasi-random arrangement. Coordinations are Hoppe's effective ones, with their weighted bond lengths. The dopants' and vacancies' sites aren't searched again in the reversed state, so it can differ in energy. Uniform reversal is a climbing elastic band on which the columns of atoms along c are held in step. The atoms are otherwise free. A barrier is its top over the starting state. That top wasn't tested for a second unstable direction, so a lower way may lie beside it. The polarisation is half the charge that a reversal moves along c, by Berry phases. Those phases, and the images' and the reversed state's energies, are at (¼, ¼, ¼). The steepest slope is the field along c at which the band's own path would run downhill throughout. Nothing is relaxed in a field, so it only estimates the intrinsic coercive field. Real films switch by nuclei and moving walls, at lower fields. The free path holds no atoms, and its barrier depends on the cell's size. It was searched with PET-MAD, on which its way between the saddles rests. The other methods have only the saddle that is highest in the main one.", "known_errors": ["The checks against measurements give mean differences, for r²SCAN+rVV10 unless another method is named. Our marks were set beforehand. A value's is in brackets, and changes between compositions or stresses have to be within 50% of their size, with 80% going the right way.", "The polarisation, against the remanent one of AlScN, AlBN, AlYN, AlGdN, GaScN and ZnMgO films: 7% off on 15 values (mark 10%); the changes are 37% off; 6 of 6 go the right way. This met our marks.", "The steepest slope of a uniform reversal's energy against its polarisation, in stress-free cells, against alloy films' coercive fields: 4.0 times as large on 9 values (mark 50%). This missed our marks. In clamped AlScN it's 6 times. Films switch by nuclei and moving walls.", "That slope's relative changes, against those of coercive fields: the changes are 39% off; 12 of 14 go the right way. This met our marks.", "Barriers have no measured values. Other dopants weren't checked, nor the effects of vacancies.", "VASP's r²SCAN+rVV10 differs by 1% on 6 barriers (of 228 meV per formula unit on average).", "In undoped crystals, on 24 barriers (of 409 meV per formula unit on average), the differences from the RPA are 3% for r²SCAN+rVV10, 4% for r²SCAN, 8% for PBEsol, 4% for LDA and 2% for HSE06.", "The free path is searched twice, the second time harder, and the lower sound one is kept. ", "Our DFT code warns that the Berry phases' mesh is coarse, but 2×2×4 k-points changed 7 polarisations by 0.2% at most.", "Another quasi-random arrangement of the dopants changed 12 uniform barriers by 4% on average, and 19 meV per formula unit at most."], "starting_state": {"r²SCAN+rVV10": {"a_A": 3.141, "c_A": 4.999, "c_over_a": 1.591, "mean_u": 0.3831, "least_and_most_buckling_of_a_column_A": [0.5, 0.62], "volume_per_cation_site_A3": 21.36, "by_element": {"Al": {"coordination": 4.0, "bond_A": 1.892, "bader_charge_e": 2.5}, "Mg": {"coordination": 4.0, "bond_A": 2.038, "bader_charge_e": 1.7}, "Ta": {"coordination": 3.9, "bond_A": 1.936, "bader_charge_e": 2.51}, "N": {"coordination": 3.9, "bond_A": 1.903, "bader_charge_e": -2.43}}}, "gap_eV": {"r²SCAN+rVV10": 3.35, "HSE06": 4.24}}, "uniform_reversal": {"by the layered hexagonal structure": {"motion": "Each buckled layer flattens, and buckles the other way.", "barrier_meV_per_formula_unit": {"r²SCAN+rVV10": 174.4, "r²SCAN": 183.2, "PBEsol": 145.2, "LDA": 142.9, "HSE06": 172.3}, "polarisation_uC_per_cm2": {"r²SCAN+rVV10": 130.1, "r²SCAN": 129.9, "PBEsol": 128.9, "LDA": 130.8}, "steepest_slope_as_a_field_there_and_back_MV_per_cm": {"r²SCAN+rVV10": [24.1, 24.6], "r²SCAN": [24.8, 25.3], "PBEsol": [20.5, 21.2], "LDA": [20.7, 21.2]}, "reversed_state's_energy_meV_per_formula_unit": {"r²SCAN+rVV10": 3.5, "r²SCAN": 3.5, "PBEsol": 3.2, "LDA": 3.3}, "r²SCAN+rVV10": {"anions'_mean_travel_against_the_cations_A": 1.167, "effective_charge_of_an_anion_over_that_travel_e": -2.97, "images": {"charge_switched_uC_per_cm2": [0.0, 8.4, 20.2, 37.8, 62.1, 93.6, 134.8, 169.5, 200.1, 223.5, 240.2, 251.6, 260.1], "energy_meV_per_formula_unit": [0.0, 14.1, 50.5, 103.5, 152.3, 171.6, 164.7, 174.6, 154.9, 106.4, 54.6, 18.2, 3.5], "largest_force_left_eV_per_A": 0.06}}, "top": {"r²SCAN+rVV10": {"a_A": 3.294, "c_A": 4.306, "c_over_a": 1.307, "mean_u": 0.5333, "least_and_most_buckling_of_a_column_A": [-0.15, -0.12], "volume_per_cation_site_A3": 20.23, "by_element": {"Al": {"coordination": 4.3, "bond_A": 1.927, "bader_charge_e": 2.52}, "Mg": {"coordination": 4.4, "bond_A": 2.058, "bader_charge_e": 1.71}, "Ta": {"coordination": 4.5, "bond_A": 1.983, "bader_charge_e": 2.56}, "N": {"coordination": 4.2, "bond_A": 1.937, "bader_charge_e": -2.46}}}, "gap_eV": {"r²SCAN+rVV10": 2.08, "HSE06": 2.9}}}}, "lowest_free_path_found": {"search": "PET-MAD relaxed 10 paths, towards 1 reversed state. The one that was kept, by its r²SCAN+rVV10 top, began as the route by the layered hexagonal structure, taken by single columns. It has 20 high summits in PET-MAD, of which r²SCAN+rVV10 refined 1.", "barrier_meV_per_formula_unit": {"r²SCAN+rVV10": 83.4, "r²SCAN": 80.1, "PBEsol": 80.8, "LDA": 83.9, "HSE06": 80.1}, "r²SCAN+rVV10": {"barrier_eV_per_cell": 4.0, "barrier_over_the_lowest_uniform_one": 0.48, "columns_at_the_top": {"under a fifth of the way": 10, "on their way": 1, "over four fifths of the way": 13}}, "top": {"r²SCAN+rVV10": {"a_A": 3.155, "c_A": 5.045, "c_over_a": 1.599, "mean_u": 0.5164, "least_and_most_buckling_of_a_column_A": [-0.65, 0.65], "volume_per_cation_site_A3": 21.74, "by_element": {"Al": {"coordination": 3.9, "bond_A": 1.887, "bader_charge_e": 2.5}, "Mg": {"coordination": 3.9, "bond_A": 2.039, "bader_charge_e": 1.7}, "Ta": {"coordination": 3.9, "bond_A": 1.937, "bader_charge_e": 2.51}, "N": {"coordination": 3.9, "bond_A": 1.898, "bader_charge_e": -2.43}}}, "gap_eV": {"r²SCAN+rVV10": 2.78, "HSE06": 3.63}}}, "changes": {"from": "AlN, stress-free", "the barrier to uniform reversal by the layered hexagonal structure, in meV per formula unit": {"r²SCAN+rVV10": -51.8, "r²SCAN": -51.6, "PBEsol": -49.3, "LDA": -51.2, "HSE06": -51.3, "methods_agree_on_the_sign": "yes"}, "the barrier on the lowest free path found, in meV per formula unit": {"r²SCAN+rVV10": -11.6, "r²SCAN": -11.3, "PBEsol": -11.7, "LDA": -12.1, "HSE06": -11.9, "methods_agree_on_the_sign": "yes"}, "the polarisation that reverses by the layered hexagonal structure, in μC/cm²": {"r²SCAN+rVV10": -4.9, "r²SCAN": -4.8, "PBEsol": -4.9, "LDA": -5.2, "methods_agree_on_the_sign": "yes"}}, "r²SCAN+rVV10_structure_at_the_top_by_the_layered_hexagonal_structure": {"cell_A": [[9.883, 0.0, 0.0], [0.0, 11.412, 0.0], [0.0, 0.0, 8.611]], "fractional_positions": {"Al": "0.0003 0.0014 0.9638; 0.1675 0.2486 0.9643; 0.0001 0.1658 0.2096; 0.1656 0.4154 0.2144; 0.9992 0.0017 0.4609; 0.1639 0.2498 0.4604; 0.9992 0.1673 0.7148; 0.1586 0.4121 0.7091; 0.9989 0.4974 0.9690; 0.1622 0.7551 0.9752; 0.0035 0.6650 0.2089; 0.1676 0.9208 0.2140; 0.9982 0.4981 0.4547; 0.1606 0.7528 0.4508; 0.9981 0.6617 0.7155; 0.1635 0.9210 0.7099; 0.3323 0.0025 0.9639; 0.4998 0.2464 0.9599; 0.3329 0.1673 0.2177; 0.4988 0.4114 0.2169; 0.5021 0.2481 0.4638; 0.3324 0.1661 0.7057; 0.3331 0.4937 0.9729; 0.5025 0.7566 0.9619; 0.3303 0.6646 0.2077; 0.4975 0.9232 0.2156; 0.5002 0.7563 0.4660; 0.5020 0.9247 0.7086; 0.6679 0.0002 0.9647; 0.8323 0.2488 0.9657; 0.6668 0.1645 0.2111; 0.6698 0.0005 0.4601; 0.8338 0.2474 0.4583; 0.6678 0.1650 0.7131; 0.8375 0.4145 0.7133; 0.6672 0.4956 0.9459; 0.8373 0.7538 0.9515; 0.8361 0.9205 0.2133; 0.6689 0.4941 0.4780; 0.8408 0.7543 0.4744; 0.6722 0.6683 0.7055; 0.8346 0.9212 0.7110", "Mg": "0.3312 0.0008 0.4629; 0.4990 0.4107 0.7075; 0.3327 0.4949 0.4548; 0.8344 0.4118 0.2123", "Ta": "0.3287 0.6676 0.7185; 0.6683 0.6668 0.2205", "N": "0.0012 0.0000 0.2269; 0.1644 0.2496 0.2268; 0.9999 0.1648 0.4811; 0.1548 0.4123 0.4789; 0.9986 0.0009 0.7318; 0.1659 0.2482 0.7316; 0.0000 0.1661 0.9774; 0.1655 0.4147 0.9800; 0.0079 0.5057 0.2240; 0.1676 0.7505 0.2224; 0.0015 0.6654 0.4816; 0.1540 0.9109 0.4798; 0.0000 0.5002 0.7351; 0.1589 0.7522 0.7370; 0.9979 0.6688 0.9772; 0.1649 0.9177 0.9794; 0.3323 0.0000 0.2211; 0.5016 0.2460 0.2270; 0.3317 0.1769 0.4759; 0.5102 0.4115 0.4685; 0.3318 0.9978 0.7351; 0.5003 0.2364 0.7310; 0.3323 0.1672 0.9828; 0.5034 0.4160 0.9857; 0.3326 0.5017 0.2163; 0.4936 0.7520 0.2297; 0.3319 0.6791 0.4830; 0.5111 0.9146 0.4793; 0.3198 0.5021 0.7395; 0.5075 0.7527 0.7305; 0.3359 0.6718 0.9759; 0.5013 0.9173 0.9805; 0.6675 0.9968 0.2267; 0.8335 0.2376 0.2285; 0.6684 0.1635 0.4789; 0.8351 0.4151 0.4843; 0.6698 0.9987 0.7321; 0.8330 0.2485 0.7304; 0.6674 0.1643 0.9795; 0.8306 0.4162 0.9712; 0.6594 0.5038 0.2345; 0.8420 0.7520 0.2352; 0.6679 0.6706 0.4765; 0.8348 0.9180 0.4775; 0.6754 0.5081 0.7234; 0.8348 0.7525 0.7238; 0.6688 0.6698 0.9807; 0.8345 0.9151 0.9812"}}, "run_times": ["one route's r²SCAN+rVV10 relaxations and elastic bands in our DFT code, with starts and steps from PET-MAD (96 atoms): 1,336 s on 8 vCPUs (Intel Xeon).", "a search for paths with PET-MAD, and its r²SCAN+rVV10 saddles in our DFT code, 2 runs (96 atoms): 2,444 to 5,325 s each on 16 vCPUs (AMD EPYC, Intel Xeon).", "r²SCAN+rVV10 single points in our DFT code, with a search for lower electronic states and Bader charges (96 atoms): 807 s on 8 vCPUs (AMD EPYC 9755).", "the phases, bands and saddle relaxed again in r²SCAN, in our DFT code, with steps from PET-MAD (96 atoms): 311 s on 8 vCPUs (Intel Xeon).", "r²SCAN single points in our DFT code, with a search for lower electronic states (96 atoms): 229 s on 8 vCPUs (Intel Xeon).", "the phases, bands and saddle relaxed again in PBEsol, in our DFT code, with steps from PET-MAD (96 atoms): 358 s on 8 vCPUs (Intel Xeon).", "PBEsol single points in our DFT code, with a search for lower electronic states (96 atoms): 68 s on 8 vCPUs (Intel Xeon).", "the phases, bands and saddle relaxed again in LDA, in our DFT code, with steps from PET-MAD (96 atoms): 525 s on 8 vCPUs (Intel Xeon).", "LDA single points in our DFT code, with a search for lower electronic states (96 atoms): 53 s on 8 vCPUs (AMD EPYC).", "HSE06 single points in our DFT code, with a search for lower electronic states (96 atoms): 966 s on 16 vCPUs (Intel Xeon).", "r²SCAN+rVV10 single points in our DFT code, with a search for lower electronic states and Berry phases (96 atoms): 1,119 s on 8 vCPUs (Intel Xeon).", "r²SCAN single points in our DFT code, with a search for lower electronic states and Berry phases (96 atoms): 421 s on 8 vCPUs (Intel Xeon).", "PBEsol single points in our DFT code, with a search for lower electronic states and Berry phases (96 atoms): 188 s on 8 vCPUs (Intel Xeon).", "LDA single points in our DFT code, with a search for lower electronic states and Berry phases (96 atoms): 149 s on 8 vCPUs (Intel Xeon)."]}